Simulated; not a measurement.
{"formula": "Mn2CoAu", "space_group": "P4/mmm", "property": "Mössbauer parameters", "of": {"nucleus": "197Au"}, "method": {"name": "r²SCAN", "program": "dft", "known_error": "Those of linear gold(I) were 11 to 38% too small, and those of square-planar gold(III) up to 1.9 mm/s off, most of all where the measured one is near zero. These runs use the DFT code's usual PAW data, as the ground state did."}, "notes": ["The hyperfine field rests on the calculated magnetic order, leaves out its orbital and dipolar parts, which can be as large, and isn't given as a value. It has hardly been tested at this nucleus, and may be several times off.", "Spin–orbit coupling is left out, which can move the gradients at and beside Au. In our tests it moved some heavy elements' by next to nothing, and Bi's in Bi₂Se₃ by over half.", "The gradients are those of the magnetic state, whose order, uneven filling of the orbitals or slight distortion can give a site a gradient or an asymmetry that the structure's symmetry forbids.", "The line was fitted to shifts from −1.47 to +2.45 mm/s, so one outside that range may be further off.", "The remaining notes are on the crystal's structure and ground state.", "r²SCAN puts the magnetic metals Cr, Fe and Co too low in energy beside many of their compounds, so one that has been made can seem unstable, most of all where that element is among its competing phases.", "r²SCAN can give a metal moments that are too large, or that the real one lacks, and can choose the wrong order.", "r²SCAN's large moments on Mn made several metals' volumes over 5% too large in our tests."], "structure": {"cell": {"a": 3.096, "c": 5.945}, "sites": [["Mn", "2g", 0, 0, 0.2254], ["Co", "1c", 0.5, 0.5, 0], ["Au", "1d", 0.5, 0.5, 0.5]], "relaxed_in": "r²SCAN", "starting_structure": "a calculated one from the Alexandria database"}, "values": {"sites": {"Au": {"isomer_shift_mm_per_s": null, "quadrupole_splitting_mm_per_s": -2.31, "Vzz_1e21_V_per_m2": -21.7, "asymmetry": 0, "Vzz_axis": "along c (towards a neighbouring Co)", "contact_hyperfine_field_T": null}}}, "ground_state": {"method": "r²SCAN", "program": "dft", "energy_above_hull_meV_per_atom": 14, "magnetic_order": "antiferromagnetic"}, "notes_on_the_results": {"notes": ["The parameters are for atoms at rest. Velocities are for the γ ray of 77.3 keV. The splitting has the sign of eQVzz, for the ground level's tabulated quadrupole moment Q of +547 mb (Stone, IAEA, INDC(NDS)-0833, 2021).", "At Au the isomer shift comes out as +3.99 mm/s.", "At Au the calculation gives a contact hyperfine field of zero.", "By Löwdin's projections in the DFT code, Au's d orbitals hold 9.68 electrons, and dxy + dx²−y² − (dxz + dyz)/2 − dz² is +0.03, with z along the axis of Vzz. These counts move charge from anions to cations, so they compare only between sites with like neighbours, and to about 0.03 electron. A positive imbalance makes Vzz more positive, but uneven p orbitals, which aren't counted, often outweigh it.", "The isomer shift is against a source in Pt, from the density at the nucleus by a straight line that is fitted to the measured shifts of 12 sites. It misses those by nearly a fifth of their range, so the shift isn't given as a value."]}, "run_times": {"this_property": ["r²SCAN single point with electric field gradients (8 atoms, 3,380 k-points, spin-polarised): 42 s on 16 vCPUs (Intel Xeon).", "r²SCAN single point with electric field gradients on a coarser k-mesh as a check (8 atoms, 1,734 k-points, spin-polarised): 3.4 min on 4 vCPUs (Intel Xeon).", "r²SCAN single point (8 atoms, 1,936 k-points, spin-polarised): 37 s on 16 vCPUs (AMD EPYC).", "Together these used 35 vCPU-minutes."]}}